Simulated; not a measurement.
{"material": "amorphous Si₇₇Ca₂₃ oxynitride with 18% N", "nominal_atomic_percent": {"Ca": 8.77, "N": 11.14, "O": 50.75, "Si": 29.35}, "how_its_cells_were_made": "The learned potential PET-MAD-S 1.6 cooled 6 melts of about 101 atoms (starting temperature 3900 to 4400 K) at 85 to 96 K/ps, with its pressure corrected to DFT's, to 45% of their starting temperature, and then to 300 K in a few ps. VASP, in r²SCAN+rVV10 without spin, then relaxed each glass's atoms and volume at 0 K. Springs kept the hot anions from pairing. So fast a quench leaves more disorder than a real glass has, and the composition may really crystallise or unmix.", "cell": "Number 5 of 6. One cell's values scatter about the glass's.", "atoms_in_the_cell": {"Ca": 8, "N": 10, "O": 49, "Si": 28}, "structure": {"method": "A learned potential's quench, last relaxed in r²SCAN+rVV10 by our DFT code.", "cubic_cell_side_angstrom": 10.965, "positions_angstrom": {"Ca": [[6.64, 1.29, 2.62], [0.65, 9.5, 6.33], [4.01, 3.93, 3.93], [6.68, 6.33, 3.45], [3.01, 2.99, 0.53], [7.2, 1.71, 9.77], [2.41, 0.43, 8.97], [6.58, 8.31, 8.75]], "N": [[4.96, 0.09, 6.41], [10.95, 10.6, 8.59], [2.21, 7.32, 6.53], [6.12, 4.72, 5.34], [5.08, 4.39, 8.04], [7.58, 8.27, 4.48], [6.79, 6.03, 9.64], [8.11, 1.23, 4.46], [10.02, 9.93, 4.59], [4.9, 1.58, 8.73]], "O": [[4.97, 5.35, 2.49], [9.13, 6.45, 10.95], [0.04, 8.37, 10.28], [5.14, 6.92, 6.79], [1.46, 4.67, 7.16], [2.78, 3.21, 8.97], [2.29, 4.07, 2.32], [5.76, 10.24, 3.76], [8.63, 4.01, 10.24], [10.76, 4.86, 3.11], [4.86, 4.46, 10.81], [1.46, 6.66, 2.16], [2.52, 7.34, 10.8], [9.98, 7.27, 3.88], [3.02, 9.65, 10.18], [8.85, 8.74, 9.42], [10.09, 6.52, 8.46], [0.77, 2.13, 7.85], [5.11, 8.33, 10.66], [9.66, 1.05, 6.65], [4.42, 10.25, 1.34], [10.08, 0.88, 2.56], [8.46, 5.12, 4.28], [8.03, 1.49, 0.84], [9.86, 10.71, 0.13], [3.6, 2.49, 6.51], [2.21, 0.15, 6.75], [1.8, 5.42, 4.49], [10.49, 2.37, 0.46], [3.91, 8.7, 8.18], [8.51, 3.36, 6.22], [5.23, 2.9, 1.83], [0.31, 4.01, 9.53], [6.64, 10.52, 8.72], [7.15, 4.93, 1.17], [4.12, 8.8, 5.36], [3.64, 5.06, 5.9], [6.38, 8.42, 2.04], [2.43, 0.88, 0.38], [3.87, 7.78, 2.0], [3.56, 0.47, 4.5], [4.12, 6.52, 9.24], [9.62, 8.03, 6.37], [7.12, 1.51, 7.15], [10.47, 5.64, 5.83], [8.11, 5.86, 6.82], [8.07, 10.33, 2.67], [1.9, 9.33, 1.54], [9.48, 2.0, 9.07]], "Si": [[10.44, 1.13, 8.03], [5.57, 4.42, 1.35], [9.23, 8.47, 4.76], [5.88, 0.56, 7.73], [1.31, 3.59, 8.3], [10.2, 9.77, 9.84], [7.88, 5.41, 10.7], [3.45, 0.9, 6.11], [9.59, 1.09, 1.04], [9.98, 5.7, 4.24], [9.78, 7.4, 9.81], [2.88, 10.36, 0.7], [3.76, 7.91, 6.73], [5.11, 5.29, 6.55], [7.03, 9.28, 3.32], [7.74, 4.67, 5.72], [5.25, 5.4, 9.45], [9.6, 6.5, 6.92], [8.3, 1.74, 6.03], [2.34, 7.75, 1.38], [9.19, 0.14, 3.73], [3.65, 8.05, 9.77], [4.21, 2.92, 8.05], [1.38, 5.23, 2.93], [2.14, 5.73, 6.07], [10.0, 3.17, 10.11], [4.68, 10.25, 4.96], [4.98, 8.7, 1.27]]}}, "density": {"method": "The volume that VASP's r²SCAN+rVV10 gave after the learned potential's quench.", "known_error": "It was 4% from the measured density (root mean square) in 45 oxide glasses and dense films.", "g_per_cm3": 2.56}, "thermal_conductivity": {"method": "Calculated by the harmonic theory of Allen and Feldman, in r²SCAN+rVV10 without spin, by our plane-wave PAW DFT code. That relaxed the cell's atoms again at its volume, to 0.003 eV/Å, and found its force constants by perturbation theory, at 500 eV and Γ. They were interpolated to 4×4×4 wavevectors, with the long-ranged forces of the Born charges. A mode's diffusivity sums its couplings to the others by the heat flux, and we gave that sum's delta function a Gaussian's standard deviation of 1.5 meV, which is four spacings of the lower half of the modes. The modes have Bose–Einstein statistics, and the structure is frozen at every temperature. Anharmonicity, the long free paths of sound waves, any electrons' heat and a film's interfaces are left out.", "known_error": "It usually reads low, and it failed its check on films. For about 55 bulk oxide glasses at room temperature, it gave a median 0.8 of the measured value, and 0.65 to 1.1 for eight in ten. About a quarter of those were measured as diffusivities, which we multiplied by our own heat capacities. For 19 oxide and nitride films the median was 0.8 too, but that range was 0.5 to 1.6, and it predicted the changes between one laboratory's films no better than assuming none. In–Zn and In–Ga–Zn oxides read 0.45 to 0.75, and no oxide of Hf or Zr could be checked. Other temperatures are nearly unchecked, and the cold values can be much lower still, as Si₃N₄'s was at 100 K.", "at_300_k_w_per_m_k": 0.796, "along_x_y_and_z_at_300_k_w_per_m_k": [0.702, 0.944, 0.742], "by_temperature_w_per_m_k": {"100 K": 0.386, "150 K": 0.544, "200 K": 0.654, "250 K": 0.735, "300 K": 0.796, "400 K": 0.881, "500 K": 0.934, "600 K": 0.969}}, "dielectric_response": {"method": "Perturbation theory in r²SCAN+rVV10 by our DFT code, on a shifted 2×2×2 mesh, with the ions' part from the harmonic modes at Γ. One soft mode can dominate that part in a cell.", "known_error": "These weren't themselves checked against measurements. In 356 oxide cells both constants were a median 2% above those of a method in VASP, whose static constant erred by about 25% against measured oxides. That one was 1.6 to 1.8 times too high for five of nine films with much La or Zr, and only 0.4 to 0.6 of the four highest measured constants, those of Nb₂O₅, SrTa₂O₆, LaLuO₃ and a bismuth borate.", "electronic_dielectric_constant": 2.6, "static_dielectric_constant": 6.37, "mean_born_charges_e": {"Ca": 2.35, "N": -2.02, "O": -1.73, "Si": 3.08}}, "run_times": ["r²SCAN+rVV10 relaxation, perturbation theory with a field and Allen–Feldman sums in our DFT code (95 atoms): 382 s on 16 vCPUs (AMD EPYC)."]}